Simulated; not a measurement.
{"formula": "HfAu4Al2", "space_group": "R-3m", "property": "relaxed structure and formation energy", "method": {"name": "r²SCAN", "program": "our DFT code", "known_error": "On alloys and other crystals with few anions or none in our tests, it missed measured formation enthalpies by 0.05 eV per atom and volumes by 1.5% on average. Its competing phases and elements may have used any of our builds. Put on one zero, their energies agreed within 0.13 meV per atom in nine of ten, but about one magnetic run in fifty ended in another state."}, "notes": ["A learned potential took the relaxation's first steps, and DFT finished it. No distortion of lower symmetry was looked for, except any that an order of spins or orbitals brings, so the crystal may be unstable against one.", "The values with spin–orbit coupling rest on a further run, with no atom moved. All the others leave it out. In our tests on six compounds, our DFT code and VASP differed by 0.01 eV per atom on average in the coupling's effect on the formation energy.", "The hull is built from a list of measured and predicted phases of these elements, in the same method. Most of those were relaxed by a learned potential and then loosely by DFT, which in a few left the potential's cell as it was.", "In our tests the cohesive energies of 22 transition metals missed by 0.4 eV per atom on average, and a compound carries its elements' errors in proportion.", "The states at the Fermi level are averaged over about 0.1 eV.", "A label such as Au1 counts that element's sites, in the structure's order.", "The formation energy is relative to hcp Hf, fcc Au and fcc Al.", "Our list of phases has no other structure of this formula, so none was compared."], "values": {"formation_energy_eV_per_atom": -0.424, "energy_above_hull_meV_per_atom": 72, "cohesive_energy_eV_per_atom": 4.31, "band_gap_eV": 0.0, "states_at_fermi_level_per_eV_per_atom": 0.47, "unenhanced_sommerfeld_coefficient_mJ_per_K2_per_mol_of_atoms": 1.11, "density_g_per_cm3": 13.34, "volume_Å3_per_atom": 18.15, "magnetic_order": "none", "formation_energy_with_spin_orbit_eV_per_atom": -0.451, "band_gap_with_spin_orbit_eV": 0.0, "states_at_fermi_level_with_spin_orbit_per_eV_per_atom": 0.45, "dimensions_of_bonding": 3, "is_polar": false, "nearest_neighbours_Å": {"Au–Al": 2.6, "Hf–Au": 2.87}, "neighbours": {"Hf": "8 Au (6 at 2.87 and 2 at 3.07 Å) and 6 Al at 3.26 Å", "Au1": "4 Al (1 at 2.62 and 3 at 2.70 Å), 6 Au (3 at 2.99 and 3 at 3.02 Å) and 1 Hf at 3.07 Å", "Au2": "3 Al at 2.60 Å, 3 Hf at 2.87 Å and 3 Au at 3.02 Å", "Al": "7 Au (3 at 2.60, 1 at 2.62 and 3 at 2.70 Å) and 3 Hf at 3.26 Å"}, "lowest_mixture_of_other_formulas": [{"formula": "HfAu3", "space_group": "Pmmn", "share_of_atoms": 0.571, "formation_energy_eV_per_atom": -0.505, "structure_is_from": "the Materials Project"}, {"formula": "AuAl2", "space_group": "Fm-3m", "share_of_atoms": 0.429, "formation_energy_eV_per_atom": -0.483, "structure_is_from": "the Materials Project"}], "energy_above_that_mixture_meV_per_atom": 72}, "structure": {"cell": {"a": 4.345, "c": 23.311}, "sites": [["Hf", "3a", 0, 0, 0], ["Au", "6c", 0, 0, 0.1318], ["Au", "6c", 0, 0, 0.3929], ["Al", "6c", 0, 0, 0.2443]], "relaxed_in": "r²SCAN", "before_relaxation": {"source": "a calculated one from the Alexandria database", "space_group": "R-3m", "cell": {"a": 4.398, "c": 23.276}, "sites": [["Hf", "3a", 0, 0, 0], ["Au", "6c", 0, 0, 0.1316], ["Au", "6c", 0, 0, 0.392], ["Al", "6c", 0, 0, 0.2457]]}}, "notes_on_the_results": {"notes": ["No lower state came from starting with parallel or opposed spins."]}, "run_times": {"relaxation_and_ground_state": ["The learned potential PET-MAD, first guess at the structure, which DFT may not use (7 atoms): 8 s on 4 vCPUs (AMD EPYC).", "Our DFT code, r²SCAN single point, 7 runs: from 5 s (7 atoms, 81 k-points, spin-polarised) to 17 s (14 atoms, 128 k-points, spin-polarised, light settings) on 4 vCPUs (AMD EPYC), summing to 67 s.", "Our DFT code, r²SCAN single point, 2 runs (14 atoms, 128 k-points, spin-polarised, light settings): 10 to 13 s each on 16 vCPUs.", "Our DFT code, r²SCAN relaxation (7 atoms, 338 k-points, 5 steps): 11 s on 4 vCPUs (AMD EPYC).", "Our DFT code, r²SCAN relaxation (7 atoms, 864 k-points, 5 steps): 8 s on 16 vCPUs (AMD EPYC).", "Our DFT code, r²SCAN single point with band energies (7 atoms, 392 k-points, bands at 180 k-points): 18 s on 4 vCPUs (AMD EPYC).", "Our DFT code, r²SCAN single point with density of states (7 atoms, 196 k-points, 1,568-point k-mesh for the density of states): 11 s on 4 vCPUs (AMD EPYC).", "Our DFT code, r²SCAN+SOC single point with density of states (7 atoms, 196 k-points, 1,568-point k-mesh for the density of states): 16 s on 16 vCPUs (AMD EPYC).", "Together these used 20 vCPU-minutes."]}}